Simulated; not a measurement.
{"formula": "GdNiIn", "space_group": "P-62m", "property": "electric field gradients and quadrupole couplings", "method": {"name": "r²SCAN", "program": "our DFT code", "known_error": "In our tests on 74 crystals, none a known magnet or with a U, 83 quadrupole couplings lay typically 10% from the measured ones, but small ones can be far off, and in four salts with nearly degenerate d orbitals Fe's Mössbauer splittings were mostly 1.6 to 3 times too large."}, "notes": ["The gradients are for atoms at rest. Vzz is the tensor's principal value of largest size. A coupling is the size of eQVzz/h, for the isotope's tabulated quadrupole moment Q (Stone, IAEA, INDC(NDS)-0833, 2021). A site's number counts its element's sites in the structure's order.", "Spin–orbit coupling is left out, which can move the gradients at and beside Gd and In. In our tests it moved some heavy elements' by next to nothing, and Bi's in Bi₂Se₃ by over half.", "The gradient at Gd is less sure than the known error says: in our tests on three metals, Gd's was 0.4 to 1.6 times the measured one.", "The gradients are those of the magnetic state, whose order, uneven filling of the orbitals or slight distortion can give a site a gradient or an asymmetry that the structure's symmetry forbids. Where it makes a site's atoms differ, the largest is given. An NQR line leaves out the hyperfine field of that order, which would split it.", "The remaining notes are on the crystal's structure and ground state.", "r²SCAN can choose the wrong magnetic order in a metal."], "caution": "Some of these results are doubtful; see the notes after them.", "structure": {"cell": {"a": 7.419, "c": 3.851}, "sites": [["Gd", "3f", 0.412, 0, 0], ["Ni", "1a", 0, 0, 0], ["Ni", "2d", "1/3", "2/3", 0.5], ["In", "3g", 0.7498, 0, 0.5]], "relaxed_in": "r²SCAN", "starting_structure": "a calculated one from the Open Quantum Materials Database"}, "values": {"sites": {"Gd": {"Vzz_1e21_V_per_m2": -2.23, "asymmetry": 0.61, "isotope": "155Gd", "quadrupole_coupling_size_MHz": 68.6, "highest_NQR_line_MHz": 36.4}, "Ni1": {"Vzz_1e21_V_per_m2": 2.79, "asymmetry": 0.0, "isotope": "61Ni", "quadrupole_coupling_size_MHz": 10.9, "highest_NQR_line_MHz": 5.47}, "Ni2": {"Vzz_1e21_V_per_m2": 7.13, "asymmetry": 0.0, "isotope": "61Ni", "quadrupole_coupling_size_MHz": 27.9, "highest_NQR_line_MHz": 14.0}, "In": {"Vzz_1e21_V_per_m2": -2.3, "asymmetry": 0.17, "Vzz_axis": "at right angles to c", "isotope": "115In", "quadrupole_coupling_size_MHz": 43.0, "highest_NQR_line_MHz": 7.15}}}, "ground_state": {"method": "r²SCAN", "program": "our DFT code", "energy_above_hull_meV_per_atom": 0, "magnetic_order": "ferromagnetic"}, "notes_on_the_results": {"notes": ["At In, a coarser mesh of k-points changes the gradient by 7%.", "By Löwdin's projections, In's p orbital along the axis of Vzz holds 0.85 electrons, and the two across it 0.79 each on average. These counts move charge from anions to cations, so they compare only between sites with like neighbours, and to about 0.03 electron. In our tests an imbalance of under 0.2 electron followed the gradient poorly.", "The gradient at Ni1 and Ni2 is less sure than the known error says. In our repeats of gradients over 0.3 × 10²¹ V/m² that passed our other checks, our DFT code's and VASP's sizes differed by over a quarter at 17 of 48 sites of Ni and 12 of 44 of Ir, against 4% of all others.", "At Gd, Ni1 and Ni2, a coarser mesh of k-points may change the gradient by up to a quarter, or by 0.04 × 10²¹ V/m² where it is small."]}, "run_times": {"this_property": ["Our DFT code, r²SCAN single point with electric field gradients, 2 runs (9 atoms, spin-polarised): 68 s (1,377 k-points) and 2.1 min (2,541 k-points) on 16 vCPUs (AMD EPYC).", "Our DFT code, r²SCAN single point (9 atoms, 784 k-points, spin-polarised): 56 s on 16 vCPUs (AMD EPYC).", "Together these used 67 vCPU-minutes."]}}